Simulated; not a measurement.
{"series": "Ions by the loss of Cl from RhHₙCl, in the gas", "what_changes": "the number of H ligands, n", "about": "These values are gathered from the members' own records, and the series may have further members that aren't given here. A pair of members is compared in the methods that have both. The methods disagree on it if two put it in opposite orders, each by more than any stated margin, and it's otherwise too close to tell if one is within that margin. Signs are counted likewise. A percentage is null where the mean size is within the margin. Agreement between methods doesn't show that they're right.", "quantities": [{"quantity": "the threshold at 0 K of dissociative attachment, with the electron on what is lost, in eV", "methods_and_checks": ["A threshold is the least energy that an electron has to bring for the parts at rest, with no barrier or resonance calculated, and a negative one means that the step gives out energy. Single points in PySCF, in a triple-zeta basis with diffuse functions (quadruple zeta for CCSD(T)), on ωB97X-D3(BJ) structures, with a shared spin–orbit shift and, unless the value is vertical, zero-point energy. A member may never have been made. Each ion has the lowest form that any start reached. Other isomers weren't searched for, and may lie lower. Thresholds of attachment aren't checked against measurements."], "members": [{"member": "e⁻ + RhCl → Rh + Cl⁻", "note": "The doublet of Rh lies too close to its quartet to be sure of its spin. One determinant may give only part of the spin–orbit lowering of the free Rh, so thresholds that produce it may be too high.", "ωB97M-V": 0.14, "PBE0-D3(BJ)": -0.01, "r²SCAN-D4": 0.0, "B2GP-PLYP-D3(BJ)": -0.04, "CCSD(T)": -0.06}, {"member": "e⁻ + RhHCl → RhH + Cl⁻", "ωB97M-V": -0.38, "PBE0-D3(BJ)": -0.35, "r²SCAN-D4": -0.27, "B2GP-PLYP-D3(BJ)": -0.35, "CCSD(T)": -0.34}, {"member": "e⁻ + RhH2Cl → RhH2 + Cl⁻", "note": "One start of RhH2Cl rearranged or fell apart, and ended 0.2 eV lower in the search's def2-SVP. The values are for the intact form.", "ωB97M-V": -0.5, "PBE0-D3(BJ)": -0.43, "r²SCAN-D4": -0.29, "B2GP-PLYP-D3(BJ)": -0.36, "CCSD(T)": -0.37}], "agreement": {"margin": 0.05, "all methods": {"on_each_member's_sign": {"agree": 2, "disagree": 1}, "on_each_pair's_order": {"agree": 2, "disagree": 0, "too_close_to_tell": 1}}, "PBE0-D3(BJ) against ωB97M-V": {"on_each_member's_sign": {"agree": 2, "disagree": 0, "too_close_to_tell": 1}, "on_each_pair's_order": {"agree": 3, "disagree": 0}, "mean_difference": -0.0167, "mean_absolute_difference_as_percent_of_the_mean_size": 24.5, "mean_absolute_difference_in_changes_between_members_as_percent_of_their_mean_size": 34.4}, "r²SCAN-D4 against ωB97M-V": {"on_each_member's_sign": {"agree": 2, "disagree": 0, "too_close_to_tell": 1}, "on_each_pair's_order": {"agree": 2, "disagree": 0, "too_close_to_tell": 1}, "mean_difference": 0.06, "mean_absolute_difference_as_percent_of_the_mean_size": 45.1, "mean_absolute_difference_in_changes_between_members_as_percent_of_their_mean_size": 54.7}, "B2GP-PLYP-D3(BJ) against ωB97M-V": {"on_each_member's_sign": {"agree": 2, "disagree": 0, "too_close_to_tell": 1}, "on_each_pair's_order": {"agree": 2, "disagree": 0, "too_close_to_tell": 1}, "mean_difference": -0.00333, "mean_absolute_difference_as_percent_of_the_mean_size": 34.3, "mean_absolute_difference_in_changes_between_members_as_percent_of_their_mean_size": 50.0}, "CCSD(T) against ωB97M-V": {"on_each_member's_sign": {"agree": 2, "disagree": 1}, "on_each_pair's_order": {"agree": 2, "disagree": 0, "too_close_to_tell": 1}, "mean_difference": -0.01, "mean_absolute_difference_as_percent_of_the_mean_size": 36.3, "mean_absolute_difference_in_changes_between_members_as_percent_of_their_mean_size": 51.6}}}, {"quantity": "the threshold at 0 K of dissociative ionisation, in eV", "methods_and_checks": ["A threshold is the least energy that an electron has to bring for the parts at rest, with no barrier or resonance calculated, and a negative one means that the step gives out energy. Single points in PySCF, in a triple-zeta basis with diffuse functions (quadruple zeta for CCSD(T)), on ωB97X-D3(BJ) structures, with a shared spin–orbit shift and, unless the value is vertical, zero-point energy. A member may never have been made. Each ion has the lowest form that any start reached. Other isomers weren't searched for, and may lie lower. The check that follows covers only the members that are marked as within it. On 16 measured thresholds of dissociative ionisation (of halomethanes, three hydrides and three carbonyls), ωB97M-V is off by a mean of 0.25 eV (2.1%), which passes the limit of 3% that was set beforehand, as do its trends."], "members": [{"member": "e⁻ + RhCl → Rh⁺ + Cl + 2 e⁻", "note": "One determinant may give only part of the spin–orbit lowering of the free Rh⁺, so thresholds that produce it may be too high.", "ωB97M-V": 10.84, "PBE0-D3(BJ)": 11.04, "r²SCAN-D4": 11.28, "B2GP-PLYP-D3(BJ)": 10.87, "CCSD(T)": 10.9}, {"member": "e⁻ + RhHCl → RhH⁺ + Cl + 2 e⁻", "ωB97M-V": 11.47, "PBE0-D3(BJ)": 11.7, "r²SCAN-D4": 11.99, "B2GP-PLYP-D3(BJ)": 11.63, "CCSD(T)": 11.57}], "agreement": {"margin": 0.05, "all methods": {"on_each_member's_sign": {"agree": 2, "disagree": 0}, "on_each_pair's_order": {"agree": 1, "disagree": 0}}, "PBE0-D3(BJ) against ωB97M-V": {"on_each_member's_sign": {"agree": 2, "disagree": 0}, "on_each_pair's_order": {"agree": 1, "disagree": 0}, "mean_difference": 0.215, "mean_absolute_difference_as_percent_of_the_mean_size": 1.9, "mean_absolute_difference_in_changes_between_members_as_percent_of_their_mean_size": 4.8}, "r²SCAN-D4 against ωB97M-V": {"on_each_member's_sign": {"agree": 2, "disagree": 0}, "on_each_pair's_order": {"agree": 1, "disagree": 0}, "mean_difference": 0.48, "mean_absolute_difference_as_percent_of_the_mean_size": 4.3, "mean_absolute_difference_in_changes_between_members_as_percent_of_their_mean_size": 12.7}, "B2GP-PLYP-D3(BJ) against ωB97M-V": {"on_each_member's_sign": {"agree": 2, "disagree": 0}, "on_each_pair's_order": {"agree": 1, "disagree": 0}, "mean_difference": 0.095, "mean_absolute_difference_as_percent_of_the_mean_size": 0.9, "mean_absolute_difference_in_changes_between_members_as_percent_of_their_mean_size": 20.6}, "CCSD(T) against ωB97M-V": {"on_each_member's_sign": {"agree": 2, "disagree": 0}, "on_each_pair's_order": {"agree": 1, "disagree": 0}, "mean_difference": 0.08, "mean_absolute_difference_as_percent_of_the_mean_size": 0.7, "mean_absolute_difference_in_changes_between_members_as_percent_of_their_mean_size": 6.3}}}, {"quantity": "the threshold at 0 K of dissociative attachment, with the electron on what remains, in eV", "methods_and_checks": ["A threshold is the least energy that an electron has to bring for the parts at rest, with no barrier or resonance calculated, and a negative one means that the step gives out energy. Single points in PySCF, in a triple-zeta basis with diffuse functions (quadruple zeta for CCSD(T)), on ωB97X-D3(BJ) structures, with a shared spin–orbit shift and, unless the value is vertical, zero-point energy. A member may never have been made. Each ion has the lowest form that any start reached. Other isomers weren't searched for, and may lie lower. Thresholds of attachment aren't checked against measurements."], "members": [{"member": "e⁻ + RhCl → Rh⁻ + Cl", "note": "ωB97M-V is 0.40 eV from CCSD(T) for this value, so the main value is unsure. One determinant may give only part of the spin–orbit lowering of the free Rh⁻, so thresholds that produce it may be too high.", "ωB97M-V": 2.73, "PBE0-D3(BJ)": 2.6, "r²SCAN-D4": 2.56, "B2GP-PLYP-D3(BJ)": 2.5, "CCSD(T)": 2.33}, {"member": "e⁻ + RhHCl → RhH⁻ + Cl", "note": "In the reference determinant of CCSD(T), RhH⁻ is a mixture of spins (⟨S²⟩ is 1.13, against 0.75 for a pure doublet), which makes CCSD(T) and B2GP-PLYP-D3(BJ) less sure.", "ωB97M-V": 2.43, "PBE0-D3(BJ)": 2.37, "r²SCAN-D4": 2.39, "B2GP-PLYP-D3(BJ)": 2.54, "CCSD(T)": 2.24}], "agreement": {"margin": 0.05, "all methods": {"on_each_member's_sign": {"agree": 2, "disagree": 0}, "on_each_pair's_order": {"agree": 0, "disagree": 0, "too_close_to_tell": 1}}, "PBE0-D3(BJ) against ωB97M-V": {"on_each_member's_sign": {"agree": 2, "disagree": 0}, "on_each_pair's_order": {"agree": 1, "disagree": 0}, "mean_difference": -0.095, "mean_absolute_difference_as_percent_of_the_mean_size": 3.7, "mean_absolute_difference_in_changes_between_members_as_percent_of_their_mean_size": 23.3}, "r²SCAN-D4 against ωB97M-V": {"on_each_member's_sign": {"agree": 2, "disagree": 0}, "on_each_pair's_order": {"agree": 1, "disagree": 0}, "mean_difference": -0.105, "mean_absolute_difference_as_percent_of_the_mean_size": 4.1, "mean_absolute_difference_in_changes_between_members_as_percent_of_their_mean_size": 43.3}, "B2GP-PLYP-D3(BJ) against ωB97M-V": {"on_each_member's_sign": {"agree": 2, "disagree": 0}, "on_each_pair's_order": {"agree": 0, "disagree": 0, "too_close_to_tell": 1}, "mean_difference": -0.06, "mean_absolute_difference_as_percent_of_the_mean_size": 6.6, "mean_absolute_difference_in_changes_between_members_as_percent_of_their_mean_size": 113.3}, "CCSD(T) against ωB97M-V": {"on_each_member's_sign": {"agree": 2, "disagree": 0}, "on_each_pair's_order": {"agree": 1, "disagree": 0}, "mean_difference": -0.295, "mean_absolute_difference_as_percent_of_the_mean_size": 11.4, "mean_absolute_difference_in_changes_between_members_as_percent_of_their_mean_size": 70.0}}}]}